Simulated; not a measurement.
{"formula": "Ag8GeS6", "space_group": "Pna2_1", "property": "the gap and the moments in a hybrid functional", "method": {"name": "a hybrid functional, starting from the crystal as relaxed in r²SCAN", "program": "dft", "settings": {"hybrid": "r2SCAN0"}, "run_in": "r²SCAN0", "as_run": ["The DFT code calculated the crystal as relaxed in r²SCAN, with no atom moved, in r²SCAN0, which has 25% exact exchange at every range, with the rest of exchange and correlation from r²SCAN."], "in_general": "Bands and any moments are made self-consistent in the hybrid from the ground state's magnetic order, with atoms held and without spin–orbit coupling. The less a crystal screens, the more exact exchange it needs. In our tests against 125 nonmagnetic solids' measured gaps, HSE06 was mostly nearer where PBE0 gave under 5 eV, which averaged 0.5 too wide. PBE0 was nearer above. Beyond 6.5 eV both fell short. The DFT code gives the levels and the moments, and our own scripts find the band edges among them."}, "notes": ["The DFT code calculated the crystal as relaxed in r²SCAN, with no atom moved, in r²SCAN0, which has 25% exact exchange at every range, with the rest of exchange and correlation from r²SCAN."], "values": {"band_gap_by_r²SCAN0_in_eV": 2.47}, "structure": {"cell": {"a": 15.187, "b": 7.489, "c": 10.618}, "sites": [["Ag", "4a", 0.0137, 0.0175, 0], ["Ag", "4a", 0.059, 0.2337, 0.2236], ["Ag", "4a", 0.0683, 0.5725, 0.9048], ["Ag", "4a", 0.0911, 0.6064, 0.5825], ["Ag", "4a", 0.1324, 0.2698, 0.7582], ["Ag", "4a", 0.2234, 0.0057, 0.9714], ["Ag", "4a", 0.2305, 0.8765, 0.5755], ["Ag", "4a", 0.2407, 0.6353, 0.7945], ["Ge", "4a", 0.1234, 0.7317, 0.2372], ["S", "4a", 0.004, 0.7274, 0.1164], ["S", "4a", 0.1139, 0.8259, 0.7549], ["S", "4a", 0.1204, 0.2709, -0.0056], ["S", "4a", 0.1217, 0.4942, 0.3631], ["S", "4a", 0.1276, 0.9727, 0.3612], ["S", "4a", 0.2402, 0.7286, 0.1125]], "relaxed_in": "r²SCAN", "starting_structure": "a measured one from the Crystallography Open Database"}, "notes_on_the_results": {"notes": ["Band gap (r²SCAN0): 2.47 eV, direct, at Γ. r²SCAN's own gap is 0.95 eV, and direct."]}, "run_times": {"this_calculation": ["r²SCAN0 single point (60 atoms, 4 k-points): 44 s on 32 vCPUs (AMD EPYC)."]}}